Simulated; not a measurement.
{"formula": "TlScSe2", "space_group": "R-3m", "property": "Seebeck coefficient against doping and temperature", "of": {"carriers": "electrons"}, "method": {"name": "Boltzmann equation at a constant relaxation time, on r²SCAN's bands with spin–orbit coupling and without rVV10", "program": "The DFT code and BoltzTraP2 26.3.1", "known_error": "In our tests on 18 doped crystals with gaps under 1 eV in r²SCAN, it missed 76 measured coefficients by 24 μV/K in the median, and nine in ten by under 100."}, "notes": ["BoltzTraP2 interpolated the bands from 247 k-points that symmetry leaves distinct, and misses further points near the edges by about 1 meV.", "Each mass is that of one parabolic band with as many electrons and the same conductivity or Seebeck coefficient. Those are of the electrons alone, and count the undoped crystal's own among them.", "The values without an axis are for grains of all orientations side by side.", "While one sign of carrier conducts, the coefficient depends on how the relaxation time changes with energy, and not on its length. The second set of values has scattering in proportion to the density of states, which in doped crystals missed measurements by more, nearly always falling short, and sometimes had the wrong sign.", "Doping only moves the Fermi level in the static crystal's bands, which is crude at 10²¹ per cm³. Phonon drag and polarons are left out, and whether the crystal can be so doped or so heated isn't calculated.", "The remaining notes are on the crystal's structure and ground state.", "Without spin–orbit coupling, a narrow gap in r²SCAN+rVV10 of a compound of Sb, Te, Hg or Tl can be too wide as well as too narrow.", "With spin–orbit coupling a gap in r²SCAN+rVV10 is usually too narrow, so it needn't be nearer the real one than the gap without."], "caution": "Some of these results are doubtful; see the notes after them.", "structure": {"cell": {"a": 3.931, "c": 22.995}, "sites": [["Tl", "3a", 0, 0, 0], ["Sc", "3b", 0, 0, 0.5], ["Se", "6c", 0, 0, 0.232]], "relaxed_in": "r²SCAN+rVV10", "starting_structure": "a calculated one from the Materials Project"}, "values": {"net_doping_per_cm3": [1e+18, 1e+19, 1e+20, 1e+21], "seebeck_coefficient_microvolt_per_K": {"300 K": [-676, -478, -282, -102], "600 K": [-713, -558, -361, -173], "900 K": [139, -490, -409, -218]}, "seebeck_coefficient_with_scattering_by_density_of_states_microvolt_per_K": {"300 K": [-628, -430, -241, -81], "600 K": [132, -498, -320, -133], "900 K": [415, 357, -315, -172]}, "seebeck_coefficient_by_axis_microvolt_per_K": {"a": {"300 K": [-686, -487, -290, -105], "600 K": [-742, -562, -364, -173], "900 K": [-107, -556, -410, -217]}, "c": {"300 K": [-624, -426, -232, -77], "600 K": [-504, -528, -336, -167], "900 K": [409, -113, -396, -221]}}, "conductivity_over_relaxation_time_1e18_per_ohm_m_s": {"300 K": [0.021, 0.21, 2.1, 20], "600 K": [0.021, 0.2, 2.0, 19], "900 K": [0.14, 0.21, 1.9, 18]}, "conductivity_over_relaxation_time_by_axis_1e18_per_ohm_m_s": {"a": {"300 K": [0.027, 0.27, 2.7, 27], "600 K": [0.027, 0.27, 2.7, 26], "900 K": [0.11, 0.27, 2.5, 25]}, "c": {"300 K": [0.0095, 0.094, 0.87, 5.3], "600 K": [0.0074, 0.063, 0.61, 5.2], "900 K": [0.19, 0.093, 0.54, 5.1]}}, "undoped_seebeck_coefficient_microvolt_per_K": {"600 K": 385, "900 K": 251}, "undoped_seebeck_coefficient_with_scattering_by_density_of_states_microvolt_per_K": {"600 K": 595, "900 K": 392}, "undoped_seebeck_coefficient_by_axis_microvolt_per_K": {"a": {"600 K": 123, "900 K": 63}, "c": {"600 K": 602, "900 K": 414}}, "undoped_conductivity_over_relaxation_time_1e18_per_ohm_m_s": {"600 K": 0.0088, "900 K": 0.16}, "undoped_conductivity_over_relaxation_time_by_axis_1e18_per_ohm_m_s": {"a": {"600 K": 0.006, "900 K": 0.11}, "c": {"600 K": 0.014, "900 K": 0.26}}, "undoped_carriers_of_each_sign_per_cm3": {"600 K": 7.3e+16, "900 K": 1.5e+18}, "fermi_level_above_the_conduction_band_bottom_eV": {"300 K": [-0.14, -0.08, -0.01, 0.08], "600 K": [-0.33, -0.21, -0.09, 0.06], "900 K": [-0.49, -0.36, -0.18, 0.02]}, "conductivity_mass_in_electron_masses": {"300 K": [1.3, 1.3, 1.3, 1.4], "600 K": [1.4, 1.4, 1.4, 1.5], "900 K": [1.5, 1.5, 1.5, 1.6]}, "seebeck_mass_in_electron_masses": {"300 K": [4.1, 4.1, 4.1, 3.7], "600 K": [3.8, 3.8, 3.8, 3.8], "900 K": [3.8, 3.8, 3.8, 3.7]}, "highest_power_factor_over_relaxation_time_1e10_W_per_m_K2_s": {"300 K": 24, "600 K": 57, "900 K": 85}, "doping_at_that_power_factor_per_cm3": {"300 K": 5e+20, "600 K": 1e+21, "900 K": 1e+21}, "seebeck_coefficient_at_that_power_factor_microvolt_per_K": {"300 K": -158, "600 K": -173, "900 K": -218}, "gap_of_these_bands_eV": 0.73}, "ground_state": {"method": "r²SCAN+rVV10", "program": "dft", "energy_above_hull_meV_per_atom": 0, "magnetic_order": "none"}, "notes_on_the_results": {"notes": ["The undoped crystal's own electrons and holes change the coefficient by 10 μV/K or more up to 10¹⁸ per cm³ at 600 K and up to 10¹⁹ at 900 K, and the second set's often at heavier doping and lower temperature too. Those values, of which some even have their sign reversed, hang on the gap, and on giving electrons and holes the same relaxation time. r²SCAN usually makes a gap too narrow. HSE06 gives these bands a gap of 0.88 eV.", "The bands have a gap of 0.73 eV, against a gap of 0.82 eV without spin–orbit coupling.", "Within 0.3 eV of their bottom, the conduction bands have minima at the zone-boundary point k = (0, 0.5, 1) (3 valleys), at the zone-boundary point k = (0.5, 0, 0.5) (3 valleys, 0.02 eV higher) and at the zone-boundary point k = (0, 0.5, 1) (3 valleys, 0.15 eV higher). Here k is in the reciprocal axes of the conventional cell. Valleys with a barrier of under 15 meV between them count as one.", "The undoped values hang on the gap, and the coefficient above all on the assumption that electrons and holes have the same relaxation time. At 600 K they hold only for a perfect crystal, since a real one's defects can outnumber so few carriers. At 300 K the gap is too wide for the sums to give them.", "The highest power factor is sought among the dopings of 10¹⁷ to 10²¹ per cm³ that give the coefficient the carriers' own sign, and leave the Fermi level within 0.5 eV of the gap. At 600 and 900 K it is still rising at one of those limits."]}, "run_times": {"this_property": ["r²SCAN single point, 2 runs (4 atoms): 5 s (100 k-points) and 5 s (400 k-points) on 4 vCPUs (AMD EPYC).", "r²SCAN single point with band energies, 2 runs (4 atoms, 256 k-points): 7 s (bands at 46 k-points) and 8 s (bands at 150 k-points) on 4 vCPUs (AMD EPYC).", "r²SCAN+SOC single point with band energies, 3 runs (4 atoms, 242 k-points): from 15 s (bands at 24 k-points) to 17 s (bands at 50 k-points) on 4 vCPUs (AMD EPYC), summing to 48 s.", "r²SCAN+SOC single point with band energies (4 atoms, 242 k-points, bands at 172 k-points): 11 s on 16 vCPUs (AMD EPYC).", "BoltzTraP2, band interpolation and Boltzmann transport (4 atoms, 5 bands, 247 irreducible k-points): 21 s on 4 vCPUs (Intel Xeon).", "BoltzTraP2, band interpolation and search for valleys (4 atoms, 5 bands, 247 irreducible k-points): 19 s on 4 vCPUs (Intel Xeon).", "Together these used 10 vCPU-minutes."]}}